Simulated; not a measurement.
{"formula": "Hf3FeZn2", "space_group": "Cmmm", "property": "Bader charges", "method": {"name": "r²SCAN, with Bader's analysis of the density", "program": "our DFT code", "known_error": "In our tests on over 100 crystals, our DFT code's and VASP's mean charges of an element differed by 0.01 e in the median, and by about 0.3 e at most, in perchlorates, where our DFT code's match a calculation with all the electrons."}, "notes": ["Sites are numbered by element in the order of the structure's list, and are given only where an element's atoms differ by 0.05 e or more.", "A Bader charge is not an oxidation state: in a salt it's usually smaller, and in an alloy it also counts how the atoms share the space.", "Our own script averages the atoms' charges, and gives any maximum of the density on a bond between two like atoms of a non-metal or metalloid to those atoms.", "Electrons between the atoms, as in an electride, count as an atom's unless the density has a maximum there.", "The values leave out spin–orbit coupling.", "The remaining notes are on the crystal's structure and ground state.", "r²SCAN puts the magnetic metals Cr, Fe and Co too low in energy beside many of their compounds, so one that has been made can seem unstable, most of all where that element is among its competing phases.", "r²SCAN can give a metal moments that are too large, or that the real one lacks, and can choose the wrong order."], "values": {"mean_charges_e": {"Hf": 1.19, "Fe": -1.37, "Zn": -1.1}, "charges_of_unlike_sites_e": {"Zn1": -1.03, "Zn2": -1.15, "Zn3": -1.12}, "mean_basin_volumes_Å3": {"Hf": 15.7, "Fe": 18.6, "Zn": 18.7}}, "structure": {"cell": {"a": 4.602, "b": 13.776, "c": 6.501}, "sites": [["Hf", "4k", 0, 0, 0.2439], ["Hf", "8n", 0, 0.3293, 0.2392], ["Fe", "4i", 0, 0.1625, 0], ["Zn", "2b", 0.5, 0, 0], ["Zn", "2c", 0.5, 0, 0.5], ["Zn", "4j", 0, 0.1642, 0.5]], "relaxed_in": "r²SCAN", "starting_structure": "a calculated one from the Alexandria database"}, "ground_state": {"method": "r²SCAN", "program": "our DFT code", "energy_above_hull_meV_per_atom": 31, "magnetic_order": "ferrimagnetic"}, "run_times": {"this_property": ["Our DFT code, r²SCAN single point with Bader charges (12 atoms, 432 k-points, spin-polarised): 75 s on 16 vCPUs (AMD EPYC)."]}}